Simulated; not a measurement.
{"formula": "Ti2FeIr2CuIn2", "space_group": "P-4m2", "property": "plasma frequency and Fermi velocity", "method": {"name": "r²SCAN", "program": "The DFT code and BoltzTraP2 26.3.1", "known_error": "In our tests on 28 metals, its plasma frequencies missed the measured ones by 13% in the median and were mostly too high, most of all in the magnets Fe and FeSn, at 1.7 and 2.6 times the measured."}, "notes": ["BoltzTraP2 interpolated the bands from 224 irreducible k-points. The sums over the Fermi surface are at 300 K, without spin–orbit coupling. The plasma frequency is Drude's, unscreened. All electrons are taken to have one mean free path λ, which isn't calculated. Correlations that make electrons heavier are left out.", "These are the figures of the magnetic order that is given, and can change much with that order.", "The remaining notes are on the crystal's structure and ground state.", "r²SCAN puts the magnetic metals Cr, Fe and Co too low in energy beside many of their compounds, so one that has been made can seem unstable, most of all where that element is among its competing phases.", "r²SCAN can give a metal moments that are too large, or that the real one lacks, and can choose the wrong order."], "values": {"plasma_frequency_eV": 3.08, "rms_fermi_velocity_1e5_m_per_s": 3.21, "resistivity_times_mean_free_path_1e-16_ohm_m2": 18.1, "lowest_plasma_frequency_eV": 3.01, "highest_plasma_frequency_eV": 3.12, "resistivity_times_mean_free_path_along_best_axis_1e-16_ohm_m2": 17.6, "resistivity_times_mean_free_path_along_worst_axis_1e-16_ohm_m2": 19.3}, "structure": {"cell": {"a": 4.418, "c": 6.306}, "sites": [["Ti", "2g", 0, 0.5, 0.2423], ["Fe", "1a", 0, 0, 0], ["Ir", "1b", 0.5, 0.5, 0], ["Ir", "1d", 0, 0, 0.5], ["Cu", "1c", 0.5, 0.5, 0.5], ["In", "2g", 0, 0.5, 0.7475]], "relaxed_in": "r²SCAN", "starting_structure": "a calculated one from the Open Quantum Materials Database"}, "ground_state": {"method": "r²SCAN", "program": "dft", "energy_above_hull_meV_per_atom": 94, "magnetic_order": "antiferromagnetic"}, "notes_on_the_results": {"notes": ["The plasma frequency is 3.12 eV in the ab plane and 3.01 along c, with a root mean square of 3.08. On their own k-mesh, these sums have 0.54 states per eV and atom at the Fermi level.", "The resistivity times λ is 17.6 × 10⁻¹⁶ Ω m² in the ab plane and 19.3 along c, with a harmonic mean of 18.1."]}, "run_times": {"this_property": ["r²SCAN single point with band energies, 5 runs (16 atoms, 360 k-points, spin-polarised): from 28 s (bands at 42 k-points) to 2.0 min (bands at 320 k-points) on 16 vCPUs, summing to 6.8 min.", "BoltzTraP2, band interpolation and Boltzmann transport, 3 runs (16 atoms, 12 bands): from 4 s (42 irreducible k-points) to 5 s (224 irreducible k-points) on 4 vCPUs (Intel Xeon), summing to 13 s.", "Together these used 1.8 vCPU-hours."]}}